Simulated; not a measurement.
{"material": "amorphous Mg₀.₆Zr₀.₄O₁.₄ on Ge₇Sn", "family": "amorphous insulators on silicon, germanium and other cubic channels", "design": {"channel": "Ge7Sn", "host": "Mg", "guest": "Zr", "share": 0.4, "nitrogen": 0}, "what": "one periodic stack of amorphous Mg₀.₆Zr₀.₄O₁.₄ and Ge₇Sn(001), with two interfaces", "formula": "Mg36Sn12Zr24Ge76O100", "method": "A stack is periodic, with two abrupt interfaces on Ge₇Sn(001), and has no native oxide, interlayer, hydrogen or fixed charge. The insulator has just enough extra anions to take the electrons of the faces' cut bonds. The channel is an unstrained, ordered cell of eight atoms, and not a random alloy. The insulator was melted and quenched between the faces by the learned potential PET-MAD, with every mass set to 25 u, under restraints that keep the channel whole, its back bonds free of anions, the anions apart and the film unpolarised. Then r²SCAN relaxed it for up to about eight steps at one k-point, with the channel's inner planes held, and lined up the two sides by the potentials at their atoms. The insulator's edges are medians over 6 cells of the glass alone, which PET-MAD quenched and r²SCAN relaxed. They are from PBE0 with 1/ε∞ of exact exchange, in one snapshot of PET-MAD's zero-point and 300 K vibrations. The channel's edges are HSE06's at r²SCAN's lattice, with the valence edge raised as spin–orbit coupling raises r²SCAN's. The code is our DFT code, but for the channel's lattice and spin–orbit shift and the glass's ε∞, which are VASP's.", "check_against_measurements": {"summary": "This method failed its check, against internal photoemission from one group on 12 channels and photoemission from seven groups on silicon. Between channels, a change in the insulator's conduction edge over the channel's valence edge was 0.68 eV off (root mean square), where 0.5 was allowed and predicting no change gives 0.70. A change of insulator was 0.69 eV off for electrons, against 0.64, and 0.87 for holes, against 0.92. Without silica, both were about twice as far off as predicting no change. Against internal photoemission, the conduction edges of insulators other than silica lay 0.5 eV too low on silicon, on average, and 0.5 eV too high on germanium. Barriers for holes were 0.7 eV too high on average, and Al₂O₃'s and HfO₂'s on silicon 0.9 to 2.3 eV too high. Nine of the alloy channels weren't compared, SiGe among them. The channel's gap, which the barrier for electrons subtracts, is unchecked, as are the density, the permittivity and the bonds.", "properties": {}}, "caveats": ["The potential feels no long-range field, and it sets where the ions near the interface end up, and so the interface's dipole. Melting eight pairs again in r²SCAN moved their mean barriers by up to 0.7 eV, and the standard errors leave that out.", "A stack has a gap if r²SCAN gives it over 0.3 eV at its one k-point. The others are averaged in, and the mean is unsound if they are the majority.", "By our own rule, a cell is partly crystallised if its cations' strongest Bragg peak is over half a perfect crystal's. Glassy ones have 0.15 to 0.4 of it, and some lie between.", "The hybrid's gaps of these glasses can miss those of real films by about 2 eV either way. Silica's is 9.9 eV against a measured 8.9 (Afanas'ev and Stesmans, 2000)."], "caution": "Some of these results are doubtful; see the notes after them.", "this_stack": {"electron_barrier_ev": 3.161, "hole_barrier_ev": 2.838, "r2scan_gap_at_one_k_point_ev": 0.628}, "mean_of_all_stacks": {"electron_barrier_ev": 2.922, "hole_barrier_ev": 3.078, "percent_with_a_gap": 100.0}, "partly_crystallised": false, "strongest_bragg_peak_of_the_cations": 0.202, "mean_atom_of_the_channel_faces": {"bonds_to_insulator_anions": 2.0, "bonds_to_insulator_cations": 0.188, "bonds_along_the_face": 0.0, "share_with_under_four_bonds": 0.0}, "largest_force_left_ev_angstrom": 0.444, "quench_ps": 14.1, "structure_from_learned_potential": {"lattice_angstrom": [[11.592, 0.0, 0.0], [0.0, 11.592, 0.0], [0.0, 0.0, 31.922]], "sites_fractional": [["Ge", 0.0294, 0.0135, 0.4676], ["Ge", 0.2347, 0.2475, 0.4605], ["Ge", 0.0446, 0.5131, 0.4651], ["Ge", 0.2254, 0.7438, 0.4617], ["Ge", 0.5435, 0.0261, 0.4522], ["Ge", 0.7356, 0.2416, 0.4487], ["Ge", 0.5501, 0.5179, 0.4546], ["Ge", 0.7343, 0.7629, 0.4566], ["Ge", 0.1326, 0.3827, 0.4117], ["Sn", 0.3786, 0.1308, 0.4129], ["Ge", 0.1212, 0.8758, 0.4136], ["Sn", 0.3804, 0.6305, 0.4166], ["Ge", 0.6348, 0.3794, 0.4036], ["Sn", 0.8893, 0.1169, 0.4129], ["Ge", 0.6327, 0.8828, 0.4048], ["Sn", 0.8837, 0.6242, 0.4189], ["Ge", 0.008, 0.2579, 0.3654], ["Ge", 0.2473, 0.9971, 0.3661], ["Ge", 0.0012, 0.7534, 0.3662], ["Ge", 0.2548, 0.5019, 0.3654], ["Ge", 0.5026, 0.2571, 0.3628], ["Ge", 0.7562, 0.0015, 0.3618], ["Ge", 0.503, 0.7561, 0.3643], ["Ge", 0.7591, 0.5062, 0.3634], ["Ge", 0.125, 0.125, 0.3192], ["Ge", 0.375, 0.375, 0.3192], ["Ge", 0.125, 0.625, 0.3192], ["Ge", 0.375, 0.875, 0.3192], ["Ge", 0.625, 0.125, 0.3192], ["Ge", 0.875, 0.375, 0.3192], ["Ge", 0.625, 0.625, 0.3192], ["Ge", 0.875, 0.875, 0.3192], ["Ge", 0.0041, 0.9959, 0.2754], ["Ge", 0.2459, 0.2541, 0.2754], ["Ge", 0.0041, 0.4959, 0.2754], ["Ge", 0.2459, 0.7541, 0.2754], ["Ge", 0.5041, 0.9959, 0.2754], ["Ge", 0.7459, 0.2541, 0.2754], ["Ge", 0.5041, 0.4959, 0.2754], ["Ge", 0.7459, 0.7541, 0.2754], ["Ge", 0.125, 0.375, 0.2285], ["Sn", 0.375, 0.125, 0.2285], ["Ge", 0.125, 0.875, 0.2285], ["Sn", 0.375, 0.625, 0.2285], ["Ge", 0.625, 0.375, 0.2285], ["Sn", 0.875, 0.125, 0.2285], ["Ge", 0.625, 0.875, 0.2285], ["Sn", 0.875, 0.625, 0.2285], ["Ge", 0.0041, 0.2541, 0.1816], ["Ge", 0.2459, 0.9959, 0.1816], ["Ge", 0.0041, 0.7541, 0.1816], ["Ge", 0.2459, 0.4959, 0.1816], ["Ge", 0.5041, 0.2541, 0.1816], ["Ge", 0.7459, 0.9959, 0.1816], ["Ge", 0.5041, 0.7541, 0.1816], ["Ge", 0.7459, 0.4959, 0.1816], ["Ge", 0.125, 0.125, 0.1377], ["Ge", 0.375, 0.375, 0.1377], ["Ge", 0.125, 0.625, 0.1377], ["Ge", 0.375, 0.875, 0.1377], ["Ge", 0.625, 0.125, 0.1377], ["Ge", 0.875, 0.375, 0.1377], ["Ge", 0.625, 0.625, 0.1377], ["Ge", 0.875, 0.875, 0.1377], ["Ge", 0.007, 0.9923, 0.0927], ["Ge", 0.2434, 0.2588, 0.0912], ["Ge", 0.9955, 0.5034, 0.0928], ["Ge", 0.2578, 0.7449, 0.0937], ["Ge", 0.4948, 0.0047, 0.0926], ["Ge", 0.7527, 0.2486, 0.0934], ["Ge", 0.508, 0.4943, 0.0897], ["Ge", 0.7396, 0.7597, 0.0901], ["Ge", 0.1252, 0.3913, 0.0466], ["Sn", 0.3646, 0.1268, 0.0413], ["Ge", 0.1285, 0.8599, 0.0504], ["Sn", 0.3922, 0.6356, 0.0393], ["Ge", 0.6336, 0.3645, 0.0454], ["Sn", 0.8902, 0.1314, 0.0443], ["Ge", 0.6195, 0.8944, 0.0444], ["Sn", 0.8557, 0.6172, 0.042], ["Ge", 0.9963, 0.2886, 0.9974], ["Ge", 0.2369, 0.9739, 0.9994], ["Ge", 0.0206, 0.7266, 0.0035], ["Ge", 0.2305, 0.5261, 0.9981], ["Ge", 0.5282, 0.2306, 0.997], ["Ge", 0.7366, 0.0274, 0.998], ["Ge", 0.4915, 0.8034, 0.9896], ["Ge", 0.7599, 0.4581, 0.9909], ["O", 0.6114, 0.7524, 0.5642], ["O", 0.4333, 0.684, 0.6521], ["O", 0.7633, 0.8499, 0.4991], ["O", 0.3745, 0.6091, 0.7373], ["Mg", 0.9533, 0.0669, 0.7512], ["Mg", 0.9686, 0.9352, 0.9371], ["Zr", 0.1457, 0.1362, 0.9126], ["O", 0.965, 0.5402, 0.807], ["Mg", 0.6708, 0.1753, 0.9046], ["Zr", 0.6337, 0.5962, 0.5428], ["O", 0.7423, 0.3531, 0.576], ["Zr", 0.977, 0.4817, 0.7412], ["O", 0.7656, 0.0726, 0.8739], ["O", 0.8048, 0.9617, 0.9555], ["O", 0.1315, 0.7505, 0.6695], ["Mg", 0.1457, 0.1251, 0.5367], ["O", 0.1573, 0.9089, 0.6063], ["O", 0.483, 0.4359, 0.663], ["Zr", 0.8602, 0.6939, 0.8314], ["O", 0.6865, 0.8047, 0.6509], ["O", 0.0124, 0.0442, 0.8912], ["O", 0.5358, 0.528, 0.589], ["Zr", 0.2712, 0.4615, 0.7321], ["Mg", 0.5365, 0.7486, 0.8755], ["Zr", 0.3533, 0.2386, 0.5716], ["Zr", 0.2266, 0.4598, 0.8909], ["O", 0.407, 0.1155, 0.7162], ["Mg", 0.9951, 0.924, 0.5751], ["O", 0.6205, 0.008, 0.6955], ["O", 0.3139, 0.3166, 0.7005], ["Mg", 0.2431, 0.1666, 0.711], ["O", 0.9511, 0.9975, 0.6296], ["O", 0.0357, 0.2482, 0.8347], ["O", 0.6416, 0.1369, 0.9721], ["O", 0.1169, 0.6205, 0.98], ["Zr", 0.5085, 0.0045, 0.8321], ["O", 0.4001, 0.4097, 0.8772], ["O", 0.1555, 0.0764, 0.6678], ["O", 0.728, 0.0581, 0.6126], ["O", 0.5543, 0.572, 0.8816], ["Zr", 0.4792, 0.2604, 0.6839], ["O", 0.517, 0.2264, 0.5595], ["Mg", 0.4947, 0.2895, 0.7869], ["O", 0.2924, 0.4831, 0.9505], ["Mg", 0.9033, 0.4274, 0.6343], ["O", 0.1132, 0.2272, 0.5831], ["O", 0.8003, 0.5721, 0.5428], ["O", 0.4155, 0.9286, 0.6531], ["O", 0.1427, 0.6246, 0.4835], ["O", 0.8491, 0.5849, 0.8835], ["O", 0.5844, 0.4248, 0.8076], ["O", 0.9135, 0.0309, 0.8066], ["Mg", 0.6431, 0.719, 0.7748], ["O", 0.6257, 0.8805, 0.8538], ["O", 0.6013, 0.32, 0.8879], ["Mg", 0.9999, 0.9214, 0.8435], ["O", 0.063, 0.4819, 0.9035], ["O", 0.2536, 0.2817, 0.5144], ["Zr", 0.2001, 0.7724, 0.5678], ["Mg", 0.9307, 0.8002, 0.7487], ["O", 0.0188, 0.469, 0.6794], ["O", 0.1331, 0.9958, 0.9592], ["O", 0.297, 0.0703, 0.5604], ["O", 0.1378, 0.128, 0.4726], ["O", 0.3539, 0.3964, 0.7854], ["O", 0.361, 0.8954, 0.9759], ["Mg", 0.5615, 0.1114, 0.6069], ["Mg", 0.4316, 0.9673, 0.924], ["O", 0.5552, 0.4568, 0.5057], ["O", 0.43, 0.1778, 0.8276], ["Mg", 0.6384, 0.9013, 0.5352], ["O", 0.0614, 0.9379, 0.7363], ["O", 0.3952, 0.9466, 0.7865], ["O", 0.0138, 0.4915, 0.5929], ["O", 0.6315, 0.0437, 0.7927], ["Mg", 0.2882, 0.0233, 0.6247], ["Mg", 0.9981, 0.6352, 0.9163], ["O", 0.8625, 0.841, 0.8692], ["O", 0.6808, 0.4788, 0.9453], ["O", 0.233, 0.2708, 0.8775], ["Zr", 0.454, 0.526, 0.8298], ["O", 0.4035, 0.1715, 0.6299], ["Zr", 0.7687, 0.9673, 0.664], ["Mg", 0.516, 0.6371, 0.7038], ["Mg", 0.286, 0.7108, 0.6923], ["Zr", 0.2473, 0.8017, 0.8607], ["O", 0.8978, 0.2628, 0.6458], ["O", 0.0269, 0.765, 0.559], ["O", 0.3158, 0.0983, 0.9186], ["O", 0.7296, 0.5856, 0.8132], ["O", 0.3723, 0.8058, 0.5776], ["O", 0.2885, 0.6087, 0.8557], ["O", 0.5522, 0.8244, 0.9392], ["Mg", 0.792, 0.2711, 0.6956], ["O", 0.192, 0.1243, 0.7689], ["O", 0.1562, 0.4476, 0.8295], ["O", 0.8276, 0.3404, 0.8583], ["Mg", 0.7336, 0.9217, 0.9008], ["Mg", 0.5207, 0.4419, 0.9242], ["Zr", 0.1799, 0.2793, 0.807], ["O", 0.63, 0.1458, 0.4732], ["O", 0.5109, 0.9422, 0.4957], ["Mg", 0.0334, 0.1639, 0.632], ["Zr", 0.5117, 0.818, 0.6153], ["O", 0.7724, 0.3203, 0.4933], ["O", 0.7603, 0.5115, 0.65], ["O", 0.5901, 0.264, 0.735], ["Mg", 0.7629, 0.9544, 0.8202], ["O", 0.0183, 0.4316, 0.5106], ["O", 0.121, 0.3563, 0.7529], ["Zr", 0.3773, 0.5258, 0.6228], ["O", 0.293, 0.861, 0.7238], ["Mg", 0.9801, 0.4146, 0.8538], ["O", 0.8919, 0.8583, 0.691], ["Mg", 0.6339, 0.4218, 0.6253], ["Zr", 0.7933, 0.6651, 0.6765], ["Zr", 0.2146, 0.9475, 0.7741], ["O", 0.8327, 0.3867, 0.7388], ["O", 0.8809, 0.3704, 0.9751], ["O", 0.078, 0.2415, 0.9543], ["O", 0.2509, 0.5407, 0.6712], ["O", 0.498, 0.6894, 0.8136], ["Zr", 0.0643, 0.9121, 0.6699], ["O", 0.0084, 0.7621, 0.8024], ["Zr", 0.0899, 0.5923, 0.6431], ["Mg", 0.9282, 0.6383, 0.5729], ["O", 0.1001, 0.7241, 0.8764], ["Mg", 0.7013, 0.4749, 0.7638], ["O", 0.1419, 0.5803, 0.7508], ["O", 0.5344, 0.9641, 0.5793], ["O", 0.2427, 0.7647, 0.7994], ["Mg", 0.6684, 0.1113, 0.741], ["O", 0.6372, 0.2562, 0.6491], ["O", 0.9276, 0.6699, 0.6341], ["O", 0.4007, 0.8681, 0.8755], ["Mg", 0.3949, 0.757, 0.7716], ["O", 0.5268, 0.0816, 0.8932], ["O", 0.2214, 0.6208, 0.5965], ["O", 0.5273, 0.795, 0.7345], ["O", 0.1726, 0.9473, 0.8372], ["Mg", 0.3936, 0.9407, 0.539], ["O", 0.6292, 0.6482, 0.4758], ["O", 0.9051, 0.6385, 0.7254], ["O", 0.4647, 0.2961, 0.9533], ["Mg", 0.6311, 0.3109, 0.5289], ["Mg", 0.8588, 0.4127, 0.5341], ["O", 0.785, 0.8062, 0.7852], ["O", 0.6678, 0.6068, 0.7247], ["Zr", 0.4185, 0.2297, 0.8886], ["Zr", 0.1263, 0.621, 0.8111], ["O", 0.298, 0.3986, 0.5891], ["Mg", 0.1283, 0.3895, 0.5619], ["Zr", 0.4583, 0.9474, 0.7139], ["O", 0.255, 0.8252, 0.5076], ["O", 0.0211, 0.0081, 0.5231], ["Mg", 0.8982, 0.1551, 0.8517], ["Mg", 0.7719, 0.2182, 0.6102], ["O", 0.8234, 0.1074, 0.714], ["Zr", 0.7162, 0.4645, 0.8674], ["O", 0.9742, 0.7743, 0.9543]]}, "structure_after_r2scan": {"lattice_angstrom": [[11.592, 0.0, 0.0], [0.0, 11.592, 0.0], [0.0, 0.0, 31.922]], "sites_fractional": [["Ge", 0.0235, 0.0009, 0.4641], ["Ge", 0.2262, 0.2353, 0.4594], ["Ge", 0.0386, 0.5038, 0.4651], ["Ge", 0.2198, 0.733, 0.4609], ["Ge", 0.5369, 0.0164, 0.4529], ["Ge", 0.7289, 0.2337, 0.4488], ["Ge", 0.5431, 0.5051, 0.4538], ["Ge", 0.7252, 0.7504, 0.458], ["Ge", 0.1285, 0.3766, 0.4118], ["Sn", 0.376, 0.1252, 0.4132], ["Ge", 0.1208, 0.8665, 0.4125], ["Sn", 0.3779, 0.6239, 0.4166], ["Ge", 0.633, 0.3728, 0.4031], ["Sn", 0.8836, 0.1124, 0.4128], ["Ge", 0.63, 0.8756, 0.4059], ["Sn", 0.8802, 0.6203, 0.4202], ["Ge", 0.0047, 0.2536, 0.3649], ["Ge", 0.2448, 0.994, 0.3654], ["Ge", 0.9975, 0.7491, 0.3654], ["Ge", 0.2508, 0.4973, 0.3649], ["Ge", 0.4991, 0.2534, 0.3623], ["Ge", 0.7515, 0.996, 0.3618], ["Ge", 0.5004, 0.7529, 0.3639], ["Ge", 0.7564, 0.5029, 0.3634], ["Ge", 0.125, 0.125, 0.3192], ["Ge", 0.375, 0.375, 0.3192], ["Ge", 0.125, 0.625, 0.3192], ["Ge", 0.375, 0.875, 0.3192], ["Ge", 0.625, 0.125, 0.3192], ["Ge", 0.875, 0.375, 0.3192], ["Ge", 0.625, 0.625, 0.3192], ["Ge", 0.875, 0.875, 0.3192], ["Ge", 0.0041, 0.9959, 0.2754], ["Ge", 0.2459, 0.2541, 0.2754], ["Ge", 0.0041, 0.4959, 0.2754], ["Ge", 0.2459, 0.7541, 0.2754], ["Ge", 0.5041, 0.9959, 0.2754], ["Ge", 0.7459, 0.2541, 0.2754], ["Ge", 0.5041, 0.4959, 0.2754], ["Ge", 0.7459, 0.7541, 0.2754], ["Ge", 0.125, 0.375, 0.2285], ["Sn", 0.375, 0.125, 0.2285], ["Ge", 0.125, 0.875, 0.2285], ["Sn", 0.375, 0.625, 0.2285], ["Ge", 0.625, 0.375, 0.2285], ["Sn", 0.875, 0.125, 0.2285], ["Ge", 0.625, 0.875, 0.2285], ["Sn", 0.875, 0.625, 0.2285], ["Ge", 0.0041, 0.2541, 0.1816], ["Ge", 0.2459, 0.9959, 0.1816], ["Ge", 0.0041, 0.7541, 0.1816], ["Ge", 0.2459, 0.4959, 0.1816], ["Ge", 0.5041, 0.2541, 0.1816], ["Ge", 0.7459, 0.9959, 0.1816], ["Ge", 0.5041, 0.7541, 0.1816], ["Ge", 0.7459, 0.4959, 0.1816], ["Ge", 0.125, 0.125, 0.1377], ["Ge", 0.375, 0.375, 0.1377], ["Ge", 0.125, 0.625, 0.1377], ["Ge", 0.375, 0.875, 0.1377], ["Ge", 0.625, 0.125, 0.1377], ["Ge", 0.875, 0.375, 0.1377], ["Ge", 0.625, 0.625, 0.1377], ["Ge", 0.875, 0.875, 0.1377], ["Ge", 0.0044, 0.9935, 0.0933], ["Ge", 0.2398, 0.2623, 0.092], ["Ge", 0.9935, 0.5043, 0.0923], ["Ge", 0.2567, 0.7439, 0.0942], ["Ge", 0.4941, 0.0038, 0.0952], ["Ge", 0.7531, 0.2476, 0.0934], ["Ge", 0.5062, 0.4947, 0.0906], ["Ge", 0.7403, 0.7576, 0.0911], ["Ge", 0.1197, 0.3906, 0.0453], ["Sn", 0.3646, 0.1271, 0.0455], ["Ge", 0.1231, 0.8572, 0.0526], ["Sn", 0.3871, 0.6305, 0.0387], ["Ge", 0.6266, 0.361, 0.0472], ["Sn", 0.8879, 0.1282, 0.0426], ["Ge", 0.6174, 0.8932, 0.0482], ["Sn", 0.8547, 0.6193, 0.0404], ["Ge", 0.9878, 0.2884, 0.9964], ["Ge", 0.2402, 0.9729, 0.0077], ["Ge", 0.0178, 0.732, 0.002], ["Ge", 0.224, 0.5252, 0.9964], ["Ge", 0.5204, 0.2268, 0.9995], ["Ge", 0.7251, 0.0247, 0.001], ["Ge", 0.489, 0.8052, 0.9944], ["Ge", 0.7473, 0.4556, 0.9934], ["O", 0.5963, 0.7327, 0.564], ["O", 0.4159, 0.659, 0.653], ["O", 0.7507, 0.8363, 0.501], ["O", 0.3562, 0.5817, 0.7383], ["Mg", 0.9337, 0.0376, 0.7514], ["Mg", 0.9014, 0.9061, 0.9223], ["Zr", 0.136, 0.1143, 0.9182], ["O", 0.9413, 0.5186, 0.8092], ["Mg", 0.6934, 0.1989, 0.8959], ["Zr", 0.6187, 0.5765, 0.5431], ["O", 0.7297, 0.3332, 0.577], ["Zr", 0.9565, 0.457, 0.7422], ["O", 0.7637, 0.0572, 0.8779], ["O", 0.7681, 0.947, 0.9572], ["O", 0.1124, 0.7274, 0.6694], ["Mg", 0.1311, 0.1084, 0.5352], ["O", 0.1433, 0.8858, 0.6049], ["O", 0.4621, 0.4089, 0.6616], ["Zr", 0.8425, 0.6732, 0.8326], ["O", 0.6685, 0.7809, 0.6514], ["O", 0.0102, 0.0178, 0.8929], ["O", 0.5182, 0.5077, 0.5887], ["Zr", 0.2497, 0.4376, 0.7324], ["Mg", 0.5193, 0.7316, 0.8758], ["Zr", 0.3436, 0.2179, 0.5702], ["Zr", 0.2031, 0.4309, 0.8913], ["O", 0.381, 0.087, 0.7144], ["Mg", 0.9825, 0.9047, 0.5724], ["O", 0.6019, 0.9837, 0.6956], ["O", 0.2959, 0.2928, 0.7017], ["Mg", 0.2191, 0.1449, 0.7114], ["O", 0.9339, 0.972, 0.6282], ["O", 0.0036, 0.2329, 0.8326], ["O", 0.6327, 0.135, 0.9765], ["O", 0.1134, 0.6238, 0.9792], ["Zr", 0.4926, 0.9859, 0.8319], ["O", 0.3784, 0.3893, 0.8774], ["O", 0.136, 0.0545, 0.6668], ["O", 0.7107, 0.0342, 0.6122], ["O", 0.5298, 0.5574, 0.8844], ["Zr", 0.4586, 0.2339, 0.6835], ["O", 0.5077, 0.207, 0.5596], ["Mg", 0.4673, 0.2678, 0.7855], ["O", 0.2839, 0.479, 0.9484], ["Mg", 0.8817, 0.4033, 0.6348], ["O", 0.0821, 0.2072, 0.5803], ["O", 0.7844, 0.5532, 0.5436], ["O", 0.3965, 0.9025, 0.6523], ["O", 0.1387, 0.6139, 0.483], ["O", 0.8313, 0.5817, 0.8894], ["O", 0.5497, 0.4076, 0.8027], ["O", 0.9054, 0.9943, 0.8072], ["Mg", 0.6219, 0.6987, 0.7763], ["O", 0.6081, 0.8649, 0.8568], ["O", 0.5756, 0.3126, 0.8914], ["Mg", 0.9978, 0.8813, 0.8421], ["O", 0.0443, 0.4714, 0.9052], ["O", 0.2481, 0.2649, 0.5134], ["Zr", 0.1845, 0.7489, 0.5667], ["Mg", 0.9109, 0.7761, 0.7491], ["O", 0.9973, 0.4466, 0.68], ["O", 0.141, 0.0051, 0.9684], ["O", 0.2812, 0.0528, 0.5598], ["O", 0.1269, 0.1184, 0.4712], ["O", 0.3219, 0.3692, 0.7872], ["O", 0.3575, 0.8918, 0.9823], ["Mg", 0.5448, 0.0872, 0.6073], ["Mg", 0.4112, 0.9524, 0.926], ["O", 0.5436, 0.4404, 0.5044], ["O", 0.4235, 0.1566, 0.8298], ["Mg", 0.6236, 0.8839, 0.5368], ["O", 0.0478, 0.9155, 0.7353], ["O", 0.3815, 0.9253, 0.7863], ["O", 0.9914, 0.4684, 0.5931], ["O", 0.622, 0.0208, 0.7958], ["Mg", 0.271, 0.0025, 0.6245], ["Mg", 0.9871, 0.6285, 0.9174], ["O", 0.8538, 0.8214, 0.8694], ["O", 0.6607, 0.4733, 0.9487], ["O", 0.2108, 0.2473, 0.8771], ["Zr", 0.4312, 0.504, 0.8303], ["O", 0.3874, 0.1482, 0.6291], ["Zr", 0.7512, 0.9438, 0.6639], ["Mg", 0.4981, 0.6124, 0.7052], ["Mg", 0.2674, 0.6866, 0.6917], ["Zr", 0.2369, 0.7748, 0.8599], ["O", 0.878, 0.2389, 0.6475], ["O", 0.0111, 0.7435, 0.5586], ["O", 0.3097, 0.0859, 0.9189], ["O", 0.7074, 0.5623, 0.82], ["O", 0.3571, 0.777, 0.5765], ["O", 0.2646, 0.5844, 0.8553], ["O", 0.5407, 0.8273, 0.9427], ["Mg", 0.7707, 0.2479, 0.697], ["O", 0.174, 0.1034, 0.7703], ["O", 0.1298, 0.4249, 0.8311], ["O", 0.7996, 0.3318, 0.8718], ["Mg", 0.6571, 0.9474, 0.9091], ["Mg", 0.4852, 0.4342, 0.9279], ["Zr", 0.1541, 0.2587, 0.8074], ["O", 0.6217, 0.1385, 0.4731], ["O", 0.5001, 0.9349, 0.4968], ["Mg", 0.0124, 0.1411, 0.6309], ["Zr", 0.4942, 0.7919, 0.6152], ["O", 0.7642, 0.3094, 0.494], ["O", 0.7392, 0.4881, 0.6515], ["O", 0.5646, 0.2317, 0.7351], ["Mg", 0.7524, 0.9265, 0.8267], ["O", 0.0102, 0.4218, 0.5102], ["O", 0.0971, 0.3326, 0.7523], ["Zr", 0.3585, 0.5027, 0.6227], ["O", 0.2779, 0.8345, 0.7238], ["Mg", 0.9556, 0.392, 0.8569], ["O", 0.8738, 0.8385, 0.692], ["Mg", 0.6143, 0.3983, 0.6252], ["Zr", 0.7729, 0.6408, 0.6777], ["Zr", 0.2006, 0.9258, 0.7735], ["O", 0.8104, 0.364, 0.7413], ["O", 0.8675, 0.369, 0.9766], ["O", 0.0632, 0.2408, 0.9519], ["O", 0.2311, 0.5168, 0.6714], ["O", 0.4766, 0.6697, 0.8153], ["Zr", 0.0463, 0.889, 0.6691], ["O", 0.9904, 0.7372, 0.8015], ["Zr", 0.0697, 0.5691, 0.6434], ["Mg", 0.9099, 0.6208, 0.574], ["O", 0.0821, 0.7137, 0.875], ["Mg", 0.6834, 0.4561, 0.768], ["O", 0.1205, 0.5551, 0.7517], ["O", 0.5143, 0.9406, 0.5803], ["O", 0.2248, 0.7401, 0.7983], ["Mg", 0.6496, 0.0834, 0.7422], ["O", 0.619, 0.2324, 0.6494], ["O", 0.9079, 0.6478, 0.6352], ["O", 0.3834, 0.8469, 0.879], ["Mg", 0.3759, 0.732, 0.771], ["O", 0.5239, 0.0607, 0.8957], ["O", 0.201, 0.5972, 0.5963], ["O", 0.5092, 0.7709, 0.735], ["O", 0.1643, 0.922, 0.836], ["Mg", 0.377, 0.9191, 0.5387], ["O", 0.6206, 0.6343, 0.4757], ["O", 0.8859, 0.615, 0.7261], ["O", 0.4441, 0.2858, 0.9574], ["Mg", 0.6211, 0.2931, 0.5287], ["Mg", 0.8512, 0.3967, 0.5362], ["O", 0.7656, 0.7804, 0.7877], ["O", 0.6501, 0.5852, 0.7274], ["Zr", 0.4145, 0.2121, 0.8903], ["Zr", 0.1065, 0.5987, 0.8115], ["O", 0.2802, 0.3734, 0.5895], ["Mg", 0.112, 0.3701, 0.5628], ["Zr", 0.4398, 0.9223, 0.7127], ["O", 0.2433, 0.8137, 0.5072], ["O", 0.0114, 0.9877, 0.5193], ["Mg", 0.9062, 0.1082, 0.8526], ["Mg", 0.7537, 0.1956, 0.6108], ["O", 0.804, 0.0822, 0.7148], ["Zr", 0.6983, 0.4689, 0.8787], ["O", 0.9661, 0.7745, 0.9532]]}, "definitions": "The barrier for holes is the channel's valence edge less the insulator's, and that for electrons is the insulator's conduction edge less the channel's. By our own rule, the glass's valence edge passes over one filled level for every 20 anions, which in oxides usually puts it 0.2 to 0.7 eV under the highest, and with nitrogen can put it further. Its conduction edge passes over up to as many empty levels that are spread over fewer than ten atoms.", "notes_on_the_results": {"caveats": ["The channel has next to no gap in this calculation, and any that the real one has would lower the barrier for electrons."]}, "run_times": ["r²SCAN and HSE06 on the channel's crystal in our DFT code (8 atoms): 55 s on 16 vCPUs (Intel Xeon).", "melt, quench and vibrations of the glass with PET-MAD, 6 runs (113 atoms): 1,947 to 2,046 s each on 4 vCPUs (AMD EPYC).", "r²SCAN relaxation of the glass in our DFT code, 6 runs (113 atoms): 136 to 338 s each on 16 vCPUs (AMD EPYC, Intel Xeon).", "levels of the glass in our DFT code, once with HSE06 and twice with dielectric-dependent PBE0, 6 runs (113 atoms): 216 to 600 s each on 16 vCPUs (AMD EPYC, Intel Xeon).", "melt and quench of the insulator on the channel with PET-MAD, 10 runs (248 atoms): 419 to 1,731 s each on 16 vCPUs (AMD EPYC, Intel Xeon).", "r²SCAN relaxation of the stack in our DFT code, 10 runs (248 atoms): 406 to 639 s each on 16 vCPUs (Intel Xeon)."]}